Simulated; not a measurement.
{"formula": "Co2NiIr3", "space_group": "Cmmm", "property": "magnetic ground state among collinear orders", "method": {"name": "r²SCAN", "program": "dft", "known_error": "On metals of V to Ni other than oxides and halides in our tests, it told rightly whether a magnet has a net moment or is an antiferromagnet in 82 of 96, made strong magnets' net moments 14% too large on average, and gave moments to 13 of 22 that have no magnetic order. Its competing phases and elements may have used any of our builds. Put on one zero, their energies agreed within 0.13 meV per atom in nine of ten, but about one magnetic run in fifty ended in another state."}, "notes": ["The moments are spins alone, and a site's is that within a sphere whose radius is about 0.4 of its atom's shortest bond.", "A label such as Co1 counts that element's sites, in the structure's order.", "The values with spin–orbit coupling rest on a further run, with no atom moved and the spins started along c. All the others leave it out.", "Moments that are too large can reverse the polarisation's sign, as they do in iron.", "r²SCAN puts the magnetic metals Cr, Fe and Co too low in energy beside many of their compounds, so one that has been made can seem unstable, most of all where that element is among its competing phases.", "In our tests r²SCAN made most magnetic metals' net moments too large, a few by over half. A weak moment can be several times too large, and even a large one may not be real."], "caution": "Some of these results are doubtful; see the notes after them.", "values": {"magnetic_order": "ferrimagnetic", "kind_of_order_is_decided_in_this_method": true, "net_moment_μB_per_formula_unit": 0.86, "magnetisation_T": 0.13, "site_moments_μB": {"Co1": 1.89, "Co2": -2.16, "Co3": 1.88, "Ni": -0.71, "Ir1": -0.05}, "spin_polarisation_at_fermi_level_percent": -10, "with_spin_orbit": {"sizes_of_spin_moments_μB": {"Co": {"from": 1.85, "to": 2.12}, "Ni": 0.64}, "net_spin_moment_μB_per_formula_unit": 0.94}, "without_it_on_the_same_k_points": {"sizes_of_spin_moments_μB": {"Co": {"from": 1.89, "to": 2.15}, "Ni": 0.69}, "net_spin_moment_μB_per_formula_unit": 0.91}, "list_of_orders": [{"order": "the ground state's order (spins opposed in none of the Co1–Co3 pairs at 2.65 Å, none of the Co2–Ni pairs at 2.65 Å, none of the Co3–Co3 pairs at 2.70 Å and all of the Co1–Co2 pairs at 3.55 Å)", "energy_meV_per_magnetic_atom": -22}, {"order": "spins opposed in half of the Co1–Co3 pairs at 2.65 Å, half of the Co2–Ni pairs at 2.65 Å, half of the Co3–Co3 pairs at 2.70 Å and none of the Co1–Co2 pairs at 3.55 Å", "energy_meV_per_magnetic_atom": -2.6}, {"order": "spins opposed in none of the Co1–Co3 pairs at 2.65 Å, none of the Co2–Ni pairs at 2.65 Å, none of the Co3–Co3 pairs at 2.70 Å and half of the Co1–Co2 pairs at 3.55 Å (0.5 μB on Ni)", "energy_meV_per_magnetic_atom": -0.9}, {"order": "parallel spins on Co1, Co2 and Co3 with Ni opposed (0.3 μB on Ni)", "energy_meV_per_magnetic_atom": 0}, {"order": "spins opposed in all of the Co1–Co3 pairs at 2.65 Å, all of the Co2–Ni pairs at 2.65 Å, all of the Co3–Co3 pairs at 2.70 Å and all of the Co1–Co2 pairs at 3.55 Å", "energy_meV_per_magnetic_atom": 28}]}, "structure": {"cell": {"a": 3.775, "b": 11.333, "c": 7.058}, "sites": [["Co", "2a", 0, 0, 0], ["Co", "2d", 0, 0, 0.5], ["Co", "4i", 0, 0.334, 0], ["Ni", "4j", 0, 0.3354, 0.5], ["Ir", "4l", 0, 0.5, 0.2497], ["Ir", "8n", 0, 0.1675, 0.25]], "relaxed_in": "r²SCAN", "starting_structure": "a calculated one from the Alexandria database"}, "ground_state": {"method": "r²SCAN", "program": "dft", "energy_above_hull_meV_per_atom": 74}, "notes_on_the_results": {"notes": ["By their coarse meshes of k-points, the list's energies can be several meV off.", "The polarisation is averaged over about 0.1 eV, and is negative since it favours the minority spin.", "Spins are parallel out to 2.70 Å, and opposed in all of the Co1–Co2 pairs at 3.53 Å and in all of the Co3–Ni pairs at 3.53 Å.", "This is the lowest state found from 22 collinear starts. The list's distances and energies, per Co or Ni atom, are from rougher runs with fewer k-points, on the structure relaxed from parallel spins. With the two compared states relaxed and with the full k-points, this state lies 24 meV per Co or Ni atom below the state whose large Co spins are parallel. The list leaves out further states, from +4.3 up."]}}